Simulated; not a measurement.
{"material": "Sc₃Si₅ on InGaP₂(110)", "family": "semiconductors under one contact", "design": {"semiconductor": "InGaP2", "face": "(110)", "contact": "Sc3Si5"}, "name": "Sc₃Si₅ on InGaP₂(110)", "semiconductor": "InGaP2", "semiconductor_face": "(110)", "contact": "Sc3Si5", "contact_structure": "AlB₂ type with ordered vacancies", "contact_space_group": "P-62m", "spin": "none, so any magnetic order is left out", "terminating_element": null, "segregated_element": null, "method": "Periodic cells of alternating semiconductor and contact, each with two interfaces and its own orientation of the contact, which takes the strain. The learned potential PET-MAD chose each cell's endings and arrangement. Our DFT code then relaxed all but the semiconductor's middle in r²SCAN (PAW, 480 eV). A barrier joins r²SCAN's Fermi level to the bulk's HSE06 band edges through the electrostatic potential in that middle, with spin–orbit coupling in the valence edge. It and the interface energy are means of the cell's two interfaces. The interface energy is against the bulk semiconductor and the strained contact, whose strain energy is the learned potential's, at the chemical potentials given, which are in the middle of any range that is left free, and against the pure element for any added atoms. That with no reservoir has each cell at the potentials that favour it least, of those that the two crystals allow with the difference between the two mixed elements held as given. A relaxation has settled once its forces are under 0.12 eV/Å and the next step promises under 0.03 eV, or once they are under 0.35 eV/Å and two steps have gained under 0.03 eV.", "check_against_measurements": {"summary": "The calculated electron barriers were compared with 84 published values, for cleanly laid metals and a few silicides on 16 semiconductors, and their difference between two semiconductors under one contact was 0.42 eV off (root mean square), or 0.38 eV without two partly finished cases. Diamond, SiC, GaN and ZnO were then set aside, as their barriers had been 0.6 to 1.2 eV off in separate checks of changing the contact, and on the other eleven it was 0.30 eV off, against 0.58 eV for predicting none, with barriers that were 0.16 eV too low on average, and nearly 0.4 eV on ZnS, ZnTe and CdTe. The difference between two contacts on one III–V crystal was worse than predicting none, and so was that between two nitrides or other such compounds on Si or Ge. On Ge, counting a later comparison, six of the seven contacts that were calculated under 0.35 eV measure 0.49 to 0.60. The ordered alloys, InAs, GaSb, AlSb, AlP, BP, BAs, BeTe, CdSe, the polar faces of CdS, compound contacts on any of these but Si and Ge, hole barriers, interface energies and the effect of changing the face are unchecked.", "properties": {"electron barrier": {"bar": "missed, with an error in a change of 0.42 eV, against a bar of 0.40 and 1.50 for predicting no change, once two partly finished cases are counted", "least_change_taken_as_resolved": "0.45 eV"}}, "failed": {"a barrier's change between two contacts on one III–V crystal": "an error in a change of 0.22 eV, against a bar of 0.40 and 0.17 for predicting no change", "a barrier's change between two nitrides or other such compounds on Si or Ge": "an error in a change of 0.36 eV, against a bar of 0.40 and 0.26 for predicting no change"}}, "notes": ["with one cell, the barrier is that of the arrangement found, and another search could give a different one", "every interface is clean and at 0 K; the search lets the outer 3 to 4 Å of each crystal mix, which for a reactive metal can take up most or all of the contact, as that may be only 11 Å thick", "the search is short and can miss the lowest arrangement, and the barriers have no image lowering or band bending", "the k-mesh is shifted to leave out the zone's centre, so states at a band's very edge aren't sampled; a negative barrier means that the Fermi level lies in the band, and its size is rough", "VASP supplied the band edges' small steps from the k-mesh to the true extrema, and the spin–orbit shift", "the two mixed elements' chemical potentials differ as the energies of formation of InP and GaP do, or as nearly as the contact allows", "InGaP₂ is an ordered crystal, which stands for the alloy with equal parts"], "electron_barrier_eV": 0.76, "hole_barrier_eV": 0.97, "hse06_band_gap_eV": 1.73, "interface_energy_J_per_m2": 0.02, "interface_energy_with_no_reservoir_J_per_m2": 0.61, "values_are": "means over the cells", "cells_without_a_result": 0, "barrier_standard_error_eV": 0.14, "barrier_standard_error_is": "from the 0.14 eV by which such a contact's cells usually scatter", "chemical_potentials_against_the_elements_eV": {"In": -0.35, "Ga": -0.64, "P": -0.35, "Sc": -0.86, "Si": -0.51}, "cells": [{"contact_face": "(11-20)", "contact_strains_percent": [4.7, 3.0], "area_angstrom2": 91.5, "formula": "Ga24In25P52Sc30Si39", "electron_barrier_eV": 0.76, "hole_barrier_eV": 0.97, "interface_energy_J_per_m2": 0.02, "rough_electron_barriers_at_the_semiconductors_upper_and_lower_faces_from_the_field_in_its_middle_eV": [0.9, 0.63], "k_mesh": [4, 2, 1], "largest_force_eV_per_angstrom": 0.104, "relaxation_settled": true, "thickest_mixed_layer_angstrom": 1.1, "contact_atoms": 69, "contact_atoms_over_3.6_angstrom_from_the_semiconductors": 42, "structure_from_the_learned_potential": {"lattice_angstrom": [[8.004, 0.0, 0.0], [0.0, 11.427, 0.0], [-2.011, 3.963, 39.238]], "species": ["Sc", "Sc", "Sc", "Sc", "Sc", "Sc", "Si", "Si", "Si", "Si", "Si", "Si", "Si", "P", "Si", "Si", "Sc", "Sc", "Sc", "Sc", "Sc", "Sc", "P", "P", "In", "P", "P", "Ga", "P", "P", "Ga", "Ga", "Ga", "In", "In", "P", "In", "In", "P", "P", "P", "Ga", "P", "Ga", "P", "Ga", "P", "Ga", "P", "P", "In", "P", "In", "P", "In", "P", "In", "Ga", "P", "Ga", "P", "Ga", "P", "Ga", "P", "P", "In", "P", "In", "P", "In", "P", "In", "Ga", "P", "Ga", "P", "Ga", "P", "Ga", "P", "P", "In", "P", "In", "P", "In", "P", "In", "Ga", "P", "Ga", "P", "Ga", "P", "Ga", "P", "P", "P", "P", "P", "In", "In", "In", "In", "Ga", "Ga", "Ga", "Ga", "P", "P", "P", "P", "P", "P", "In", "In", "In", "P", "P", "In", "P", "Sc", "Sc", "Sc", "Sc", "Sc", "Sc", "Si", "Si", "Si", "Si", "Si", "Si", "Si", "Si", "Si", "Si", "Sc", "Sc", "Sc", "Sc", "Sc", "Sc", "Si", "Si", "Si", "Si", "Si", "Si", "Si", "Si", "Si", "Si", "Sc", "Sc", "Sc", "Sc", "Sc", "Sc", "Si", "Si", "Si", "Si", "Si", "Si", "Si", "Si", "Si", "Si"], "cartesian_positions_angstrom": [[2.0, 10.533, -15.856], [6.018, 10.532, -15.855], [2.005, 6.838, -15.582], [6.007, 6.84, -15.582], [6.028, 2.804, -15.556], [1.988, 2.806, -15.553], [0.006, 4.784, -14.99], [4.01, 4.819, -15.103], [0.01, 0.691, -14.497], [4.013, 0.525, -14.428], [4.011, 8.921, -14.471], [0.008, 9.168, -14.405], [4.007, 2.841, -13.597], [8.008, 6.864, -13.58], [4.006, 6.686, -13.494], [0.005, 2.91, -13.378], [6.192, 5.052, -12.668], [1.819, 5.054, -12.665], [6.037, 0.797, -12.54], [1.984, 0.796, -12.54], [6.002, 8.663, -12.495], [2.02, 8.662, -12.497], [0.008, 10.397, -11.913], [4.01, 10.392, -11.896], [4.012, 3.149, -11.031], [6.01, 6.994, -10.358], [2.004, 6.992, -10.361], [8.009, 5.509, -10.303], [5.895, 1.453, -9.978], [2.123, 1.451, -9.978], [4.008, 5.732, -9.985], [8.01, 11.513, -9.87], [4.009, 11.364, -9.766], [6.036, 8.433, -8.143], [1.975, 8.433, -8.144], [8.01, 4.515, -8.061], [1.969, 2.959, -7.926], [6.046, 2.96, -7.924], [0.004, 10.086, -7.988], [4.008, 4.471, -7.948], [4.006, 9.968, -7.905], [8.004, 0.0, -6.003], [6.003, 7.021, -6.003], [8.004, 5.714, -6.003], [6.003, 1.308, -6.003], [4.002, 0.0, -6.003], [2.001, 7.021, -6.003], [4.002, 5.714, -6.003], [2.001, 1.308, -6.003], [8.004, 10.119, -4.002], [6.003, 8.57, -4.002], [8.004, 4.406, -4.002], [6.003, 2.857, -4.002], [4.002, 10.119, -4.002], [2.001, 8.57, -4.002], [4.002, 4.406, -4.002], [2.001, 2.857, -4.002], [8.004, 0.0, -2.001], [6.003, 7.021, -2.001], [8.004, 5.714, -2.001], [6.003, 1.308, -2.001], [4.002, 0.0, -2.001], [2.001, 7.021, -2.001], [4.002, 5.714, -2.001], [2.001, 1.308, -2.001], [8.004, 10.119, 0.0], [6.003, 8.57, 0.0], [8.004, 4.406, 0.0], [6.003, 2.857, 0.0], [4.002, 10.119, 0.0], [2.001, 8.57, 0.0], [4.002, 4.406, 0.0], [2.001, 2.857, 0.0], [8.004, 0.0, 2.001], [6.003, 7.021, 2.001], [8.004, 5.714, 2.001], [6.003, 1.308, 2.001], [4.002, 0.0, 2.001], [2.001, 7.021, 2.001], [4.002, 5.714, 2.001], [2.001, 1.308, 2.001], [8.004, 10.119, 4.002], [6.003, 8.57, 4.002], [8.004, 4.406, 4.002], [6.003, 2.857, 4.002], [4.002, 10.119, 4.002], [2.001, 8.57, 4.002], [4.002, 4.406, 4.002], [2.001, 2.857, 4.002], [8.004, 0.0, 6.003], [6.003, 7.021, 6.003], [8.004, 5.714, 6.003], [6.003, 1.308, 6.003], [4.002, 0.0, 6.003], [2.001, 7.021, 6.003], [4.002, 5.714, 6.003], [2.001, 1.308, 6.003], [8.004, 4.429, 8.001], [3.996, 4.428, 8.0], [3.987, 10.094, 7.992], [0.007, 10.093, 7.992], [5.999, 8.569, 7.974], [1.997, 8.532, 8.036], [1.997, 2.869, 8.01], [6.0, 2.871, 8.011], [3.992, 5.712, 10.01], [-0.003, 5.713, 10.01], [3.981, 11.41, 9.965], [0.003, 11.408, 9.965], [5.996, 7.052, 10.001], [1.992, 1.272, 9.997], [1.996, 7.05, 10.112], [5.995, 1.256, 9.981], [3.997, 4.331, 11.924], [-0.015, 4.333, 11.926], [5.996, 8.901, 11.739], [5.994, 2.73, 12.078], [1.99, 2.796, 12.05], [3.971, 10.389, 12.162], [0.018, 10.385, 12.162], [1.996, 8.668, 12.098], [5.996, 6.956, 13.508], [4.06, 0.901, 14.286], [7.931, 0.899, 14.287], [4.126, 5.233, 14.356], [7.868, 5.237, 14.359], [4.057, 8.808, 14.44], [7.934, 8.804, 14.44], [6.0, 3.06, 14.932], [1.998, 3.007, 14.878], [1.996, 7.035, 14.711], [1.994, 10.589, 15.113], [5.997, 10.458, 15.413], [5.998, 7.293, 15.736], [1.997, 5.02, 16.235], [5.994, 1.158, 16.345], [1.993, 1.157, 16.313], [5.996, 4.97, 16.414], [0.008, 3.067, 17.238], [3.981, 3.068, 17.24], [8.015, 10.766, 17.372], [3.976, 10.766, 17.369], [3.946, 6.787, 17.447], [0.043, 6.783, 17.448], [1.997, 8.689, 16.608], [5.998, 8.81, 17.951], [1.998, 1.523, 18.641], [6.0, 1.675, 18.682], [1.998, 4.649, 18.613], [6.001, 4.492, 18.726], [1.995, 10.545, 19.287], [5.996, 10.728, 19.424], [1.995, 7.028, 19.347], [5.997, 6.882, 19.442], [7.971, 8.798, 20.371], [4.025, 8.797, 20.374], [8.028, 5.13, 20.51], [3.966, 5.13, 20.509], [8.009, 1.034, 20.499], [3.987, 1.033, 20.498], [1.999, 3.087, 20.907], [6.001, 3.074, 21.046], [1.998, 7.243, 21.73], [6.001, 7.41, 21.819], [1.998, 10.321, 21.688], [6.0, 10.222, 21.787], [1.995, 4.954, 22.498], [5.997, 5.036, 22.443], [1.995, 1.184, 22.453], [5.998, 1.156, 22.505]]}, "structure_relaxed_in_r2scan": {"lattice_angstrom": [[8.004, 0.0, 0.0], [0.0, 11.427, 0.0], [-2.015, 3.981, 39.276]], "species": ["Sc", "Sc", "Sc", "Sc", "Sc", "Sc", "Si", "Si", "Si", "Si", "Si", "Si", "Si", "P", "Si", "Si", "Sc", "Sc", "Sc", "Sc", "Sc", "Sc", "P", "P", "In", "P", "P", "Ga", "P", "P", "Ga", "Ga", "Ga", "In", "In", "P", "In", "In", "P", "P", "P", "Ga", "P", "Ga", "P", "Ga", "P", "Ga", "P", "P", "In", "P", "In", "P", "In", "P", "In", "Ga", "P", "Ga", "P", "Ga", "P", "Ga", "P", "P", "In", "P", "In", "P", "In", "P", "In", "Ga", "P", "Ga", "P", "Ga", "P", "Ga", "P", "P", "In", "P", "In", "P", "In", "P", "In", "Ga", "P", "Ga", "P", "Ga", "P", "Ga", "P", "P", "P", "P", "P", "In", "In", "In", "In", "Ga", "Ga", "Ga", "Ga", "P", "P", "P", "P", "P", "P", "In", "In", "In", "P", "P", "In", "P", "Sc", "Sc", "Sc", "Sc", "Sc", "Sc", "Si", "Si", "Si", "Si", "Si", "Si", "Si", "Si", "Si", "Si", "Sc", "Sc", "Sc", "Sc", "Sc", "Sc", "Si", "Si", "Si", "Si", "Si", "Si", "Si", "Si", "Si", "Si", "Sc", "Sc", "Sc", "Sc", "Sc", "Sc", "Si", "Si", "Si", "Si", "Si", "Si", "Si", "Si", "Si", "Si"], "cartesian_positions_angstrom": [[2.017, 10.524, -15.879], [6.003, 10.524, -15.879], [2.007, 6.86, -15.59], [6.012, 6.86, -15.59], [6.028, 2.791, -15.579], [1.991, 2.791, -15.579], [0.007, 4.787, -14.993], [4.01, 4.844, -15.081], [0.008, 0.732, -14.497], [4.01, 0.713, -14.474], [4.011, 8.849, -14.486], [0.009, 9.087, -14.435], [4.008, 2.937, -13.558], [8.011, 6.765, -13.585], [4.009, 6.665, -13.453], [0.007, 2.906, -13.368], [6.179, 5.031, -12.68], [1.839, 5.032, -12.678], [6.036, 0.712, -12.538], [1.984, 0.712, -12.538], [5.998, 8.614, -12.48], [2.023, 8.614, -12.481], [0.008, 10.345, -11.898], [4.01, 10.36, -11.904], [4.009, 3.133, -10.983], [6.017, 6.977, -10.326], [2.0, 6.978, -10.327], [8.01, 5.496, -10.294], [5.889, 1.454, -9.971], [2.128, 1.454, -9.971], [4.008, 5.715, -9.982], [8.01, 11.545, -9.899], [4.008, 11.362, -9.779], [6.035, 8.446, -8.151], [1.976, 8.445, -8.151], [8.008, 4.504, -8.055], [1.968, 2.956, -7.914], [6.044, 2.957, -7.914], [0.003, 10.104, -8.006], [4.006, 4.459, -7.938], [4.005, 9.982, -7.91], [8.004, 0.0, -6.003], [6.003, 7.021, -6.003], [8.004, 5.714, -6.003], [6.003, 1.308, -6.003], [4.002, 0.0, -6.003], [2.001, 7.021, -6.003], [4.002, 5.714, -6.003], [2.001, 1.308, -6.003], [8.004, 10.119, -4.002], [6.003, 8.57, -4.002], [8.004, 4.406, -4.002], [6.003, 2.857, -4.002], [4.002, 10.119, -4.002], [2.001, 8.57, -4.002], [4.002, 4.406, -4.002], [2.001, 2.857, -4.002], [8.004, 0.0, -2.001], [6.003, 7.021, -2.001], [8.004, 5.714, -2.001], [6.003, 1.308, -2.001], [4.002, 0.0, -2.001], [2.001, 7.021, -2.001], [4.002, 5.714, -2.001], [2.001, 1.308, -2.001], [8.004, 10.119, 0.0], [6.003, 8.57, 0.0], [8.004, 4.406, 0.0], [6.003, 2.857, 0.0], [4.002, 10.119, 0.0], [2.001, 8.57, 0.0], [4.002, 4.406, 0.0], [2.001, 2.857, 0.0], [8.004, 0.0, 2.001], [6.003, 7.021, 2.001], [8.004, 5.714, 2.001], [6.003, 1.308, 2.001], [4.002, 0.0, 2.001], [2.001, 7.021, 2.001], [4.002, 5.714, 2.001], [2.001, 1.308, 2.001], [8.004, 10.119, 4.002], [6.003, 8.57, 4.002], [8.004, 4.406, 4.002], [6.003, 2.857, 4.002], [4.002, 10.119, 4.002], [2.001, 8.57, 4.002], [4.002, 4.406, 4.002], [2.001, 2.857, 4.002], [8.004, 0.0, 6.003], [6.003, 7.021, 6.003], [8.004, 5.714, 6.003], [6.003, 1.308, 6.003], [4.002, 0.0, 6.003], [2.001, 7.021, 6.003], [4.002, 5.714, 6.003], [2.001, 1.308, 6.003], [8.005, 4.436, 8.002], [3.995, 4.435, 8.002], [3.981, 10.088, 7.982], [0.015, 10.088, 7.981], [6.0, 8.573, 7.975], [1.998, 8.519, 8.048], [1.998, 2.869, 8.025], [6.0, 2.884, 8.009], [4.001, 5.715, 10.031], [-0.01, 5.716, 10.03], [3.996, 11.421, 9.945], [-0.006, 11.42, 9.945], [5.998, 7.071, 10.006], [1.995, 1.277, 10.014], [1.996, 7.055, 10.133], [5.998, 1.267, 9.936], [4.057, 4.306, 11.922], [-0.068, 4.31, 11.922], [5.997, 8.931, 11.738], [5.998, 2.583, 12.139], [1.993, 2.886, 12.007], [3.976, 10.412, 12.145], [0.014, 10.411, 12.145], [1.995, 8.705, 12.114], [5.996, 6.974, 13.497], [4.095, 0.867, 14.307], [7.896, 0.867, 14.307], [4.171, 5.239, 14.35], [7.821, 5.24, 14.351], [4.029, 8.777, 14.431], [7.962, 8.777, 14.432], [5.996, 3.114, 14.969], [1.992, 2.976, 14.874], [1.995, 6.955, 14.794], [1.993, 10.57, 15.098], [5.996, 10.443, 15.414], [5.996, 7.319, 15.743], [1.994, 4.967, 16.226], [5.996, 1.161, 16.344], [1.994, 1.136, 16.317], [5.995, 4.991, 16.441], [0.011, 3.063, 17.213], [3.978, 3.062, 17.214], [8.015, 10.775, 17.397], [3.977, 10.775, 17.398], [3.927, 6.756, 17.435], [0.061, 6.755, 17.435], [1.994, 8.69, 16.596], [5.996, 8.793, 18.013], [1.994, 1.519, 18.663], [5.996, 1.672, 18.688], [1.994, 4.657, 18.62], [5.996, 4.518, 18.738], [1.994, 10.553, 19.3], [5.996, 10.748, 19.443], [1.994, 7.024, 19.339], [5.996, 6.856, 19.455], [7.956, 8.791, 20.356], [4.037, 8.791, 20.355], [8.032, 5.168, 20.532], [3.96, 5.169, 20.531], [7.998, 1.014, 20.536], [3.994, 1.014, 20.535], [1.995, 3.081, 20.985], [5.997, 3.084, 21.038], [1.995, 7.28, 21.722], [5.996, 7.366, 21.799], [1.995, 10.293, 21.718], [5.996, 10.246, 21.805], [1.995, 5.006, 22.499], [5.996, 5.028, 22.478], [1.994, 1.158, 22.483], [5.996, 1.161, 22.523]]}}], "notes_on_the_results": {"notes": ["the search could add or remove atoms at the chemical potentials given, as if from a reservoir, and the interface energy includes what that gained; had the two crystals been their only source, with pure elements left over or the alloy's proportions shifted, the same cells would give 0.61 J/m², or less if those elements reacted in turn"]}, "run_times": ["structure search with the learned potential PET-MAD, 3 runs (170 to 240 atoms): 900 to 1,592 s each on 16 vCPUs (AMD EPYC, Intel Xeon).", "r²SCAN relaxation in our DFT code (170 atoms): 255 s on 16 vCPUs (Intel Xeon).", "r²SCAN single point in our DFT code (170 atoms): 1,281 s on 16 vCPUs (Intel Xeon)."]}